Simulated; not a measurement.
{"formula": "FrPtSb", "space_group": "P2_1/c", "property": "electric field gradients and quadrupole couplings", "method": {"name": "r²SCAN+rVV10", "program": "dft", "known_error": "These runs use's own PAW data, which differ from the ground state's."}, "notes": ["The gradients are for atoms at rest. Vzz is the tensor's principal value of largest size. A coupling is the size of eQVzz/h, for the isotope's tabulated quadrupole moment Q (Stone, IAEA, INDC(NDS)-0833, 2021).", "Spin–orbit coupling is left out, which can move the gradients at and beside Pt and Sb. In our tests it moved some heavy elements' by next to nothing, and Bi's in Bi₂Se₃ by over half.", "We haven't compared a gradient at Fr and Pt with measurement, so the known error doesn't cover it.", "The remaining notes are on the crystal's structure and ground state.", "Nearly all the compounds of Fr from which the hull is built are copies of like elements' compounds, so a missing competing phase is likelier than usual."], "caution": "Some of these results are doubtful; see the notes after them.", "values": {"sites": {"Fr": {"Vzz_1e21_V_per_m2": -14.0, "asymmetry": 0.94}, "Pt": {"Vzz_1e21_V_per_m2": -21.7, "asymmetry": 0.57, "Vzz_axis": "towards a neighbouring Sb"}, "Sb": {"Vzz_1e21_V_per_m2": -15.5, "asymmetry": 0.39, "isotope": "121Sb", "quadrupole_coupling_size_MHz": 203, "highest_NQR_line_MHz": 59.3}}}, "structure": {"cell": {"a": 7.669, "b": 7.491, "c": 8.121, "beta": 116.12}, "sites": [["Fr", "4e", 0.1675, 0.1385, 0.3985], ["Pt", "4e", 0.4399, 0.6159, 0.3389], ["Sb", "4e", 0.3158, 0.6442, 0.5865]], "relaxed_in": "r²SCAN+rVV10", "starting_structure": "a guess, made by putting other elements into another crystal's structure, with its cell estimated from like compounds, by learned potentials and a fit to DFT's volumes"}, "ground_state": {"method": "r²SCAN+rVV10", "program": "dft", "energy_above_hull_meV_per_atom": 0, "magnetic_order": "none"}, "notes_on_the_results": {"notes": ["By Löwdin's projections in the DFT code, Pt's d orbitals hold 9.18 electrons, and dxy + dx²−y² − (dxz + dyz)/2 − dz² is +0.24, with z along the axis of Vzz. These counts move charge from anions to cations, so they compare only between sites with like neighbours, and to about 0.03 electron. A positive imbalance makes Vzz more positive, but uneven p orbitals, which aren't counted, often outweigh it.", "The gradient at Pt is what is left of large parts that cancel.", "At Fr and Sb, a coarser mesh of k-points may change the gradient by up to a quarter, or by 0.04 × 10²¹ V/m² where it is small.", "Where the asymmetry is near 1, Vzz's sign and axis say little."]}, "run_times": {"this_property": ["r²SCAN+rVV10 single point with electric field gradients (12 atoms, 490 k-points): 59 s on 16 vCPUs (Intel Xeon).", "r²SCAN+rVV10 single point with electric field gradients on a coarser k-mesh as a check (12 atoms, 252 k-points): 67 s on 4 vCPUs (Intel Xeon).", "r²SCAN+rVV10 single point (12 atoms, 252 k-points): 72 s on 16 vCPUs (Intel Xeon).", "Together these used 39 vCPU-minutes."]}}